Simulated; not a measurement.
{"formula": "PdAg5Au6", "space_group": "C2/m", "property": "plasma frequency and Fermi velocity", "method": {"name": "r²SCAN", "program": "The DFT code and BoltzTraP2 26.3.1", "known_error": "In our tests on 28 metals, its plasma frequencies missed the measured ones by 13% in the median and were mostly too high, most of all in the magnets Fe and FeSn, at 1.7 and 2.6 times the measured."}, "notes": ["BoltzTraP2 interpolated the bands from 6014 irreducible k-points. The sums over the Fermi surface are at 300 K, without spin–orbit coupling. The plasma frequency is Drude's, unscreened. All electrons are taken to have one mean free path λ, which isn't calculated. Correlations that make electrons heavier are left out."], "structure": {"cell": {"a": 9.612, "b": 8.709, "c": 5.004, "beta": 100.58}, "sites": [["Pd", "2a", 0, 0, 0], ["Ag", "2d", 0, 0.5, 0.5], ["Ag", "4g", 0, 0.3314, 0], ["Ag", "4h", 0, 0.1655, 0.5], ["Au", "4i", 0.249, 0, 0.7548], ["Au", "8j", 0.2481, 0.1657, 0.2506]], "relaxed_in": "r²SCAN", "starting_structure": "a calculated one from the Alexandria database"}, "values": {"plasma_frequency_eV": 7.33, "rms_fermi_velocity_1e5_m_per_s": 11.5, "resistivity_times_mean_free_path_1e-16_ohm_m2": 11.0, "lowest_plasma_frequency_eV": 6.76, "highest_plasma_frequency_eV": 7.89, "resistivity_times_mean_free_path_along_best_axis_1e-16_ohm_m2": 9.74, "resistivity_times_mean_free_path_along_worst_axis_1e-16_ohm_m2": 12.3}, "ground_state": {"method": "r²SCAN", "program": "dft", "energy_above_hull_meV_per_atom": 18, "magnetic_order": "none"}, "notes_on_the_results": {"notes": ["The plasma frequency is 7.89 eV at 4° from the normal to the ab plane, 7.30 along b and 6.76 at 4° from a, with a root mean square of 7.33. On their own k-mesh, these sums have 0.26 states per eV and atom at the Fermi level.", "The resistivity times λ is 9.74 × 10⁻¹⁶ Ω m² at 5° from c, 11.2 along b and 12.3 at 5° from the normal to the bc plane, with a harmonic mean of 11.0."]}, "run_times": {"this_property": ["r²SCAN single point with band energies, 18 runs (12 atoms, 252 k-points): from 12 s (bands at 306 k-points) to 88 s (bands at 751 k-points) on 16 vCPUs, summing to 9.7 min.", "BoltzTraP2, band interpolation and Boltzmann transport, 4 runs (12 atoms, 5 bands): from 11 s (115 irreducible k-points) to 35 s (2,211 irreducible k-points) on 4 vCPUs (AMD EPYC), summing to 77 s.", "BoltzTraP2, band interpolation and Boltzmann transport (12 atoms, 5 bands, 6,014 irreducible k-points): 2.1 min on 32 vCPUs (AMD EPYC).", "Together these used 3.8 vCPU-hours."]}}